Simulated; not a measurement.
{"formula": "Na2Li(NH2)3", "space_group": "P4_2/m", "property": "point defect", "of": {"defect": "Mg on Li's site"}, "method": {"name": "r²SCAN supercell at one k-point, searched from several starting structures in PBEsol, corrected for its size, and set against HSE06's band edges", "program": "VASP 6.6.1, with our DFT code for the band edges and the permittivity, and pydefect 0.10.1 for the correction"}, "notes": ["Charges from +1 to −1 were calculated, in a supercell of 96 atoms whose images lie 8.8 Å apart. There, at one mean-value k-point, away from Γ, VASP relaxed ten defect structures with PBEsol, and then, with r²SCAN, the best at each charge that the defect held. A relaxation stops, often at its first step in the second functional, once it is predicted to gain under 4 meV more in the first or 8 meV in the second, and that gain is counted. One that runs out of steps may have up to 50 meV left. The size correction (after Kumagai and Oba) uses a static permittivity of 14.7 to 16.1 by axis.", "The remaining notes are on the crystal's structure and ground state.", "The gap in r²SCAN is typically 20 to 30% too narrow, by our tests."], "caution": "Some of these results are doubtful; see the notes after them.", "structure": {"cell": {"a": 6.2, "c": 10.866}, "sites": [["Na", "2a", 0, 0, 0], ["Na", "2f", 0.5, 0.5, 0.25], ["Na", "4i", 0, 0.5, 0.1425], ["Li", "4j", 0.3578, 0.3473, 0], ["N", "4j", 0.2742, 0.6607, 0], ["N", "8k", 0.2015, 0.7236, 0.3389], ["H", "8k", 0.0557, 0.6554, 0.3586], ["H", "8k", 0.1652, 0.1627, 0.2266], ["H", "8k", 0.2432, 0.3082, 0.4263]], "relaxed_in": "r²SCAN", "starting_structure": "a calculated one from the Materials Project"}, "values": {"host_band_gap_eV": 3.99, "stable_charges": [1, 0], "transition_levels": [{"charges": "+1/0", "above_valence_band_eV": 3.96, "below_conduction_band_eV": 0.03, "kind": "shallow donor"}], "formation_energy_with_fermi_level_at_valence_band_top_eV": {"+1": -2.7, "0": 1.26}, "formation_energy_with_fermi_level_in_mid_gap_eV": -0.71, "growth_for_these_energies": {"chemical_potentials_from_elements_at_0_K_eV": {"Mg": -1.09, "Li": -0.73}, "in_equilibrium_with": ["solid NaH from the Materials Project", "solid LiNH₂ from the Materials Project", "solid Mg(NH₂)₂", "solid Li₂MgN₂H₂ from the Materials Project"]}}, "ground_state": {"method": "r²SCAN", "program": "our DFT code", "energy_above_hull_meV_per_atom": 0, "magnetic_order": "none"}, "notes_on_the_results": {"notes": ["Aligned by the mean electrostatic potential, HSE06's valence-band top lies 0.65 eV below r²SCAN's, and its conduction-band bottom 0.21 eV above r²SCAN's, whose gap is 3.13 eV with the supercell's settings. Unless it is said below, a deep level stays put while those edges move, so its depth changes by that edge's shift.", "The level (+1/0) is shallow: no deeper state of its electron was found by a search that began in PBEsol, and a hydrogen-like model with a calculated band mass of 0.47 free-electron masses binds it by roughly 0.026 eV.", "At a charge of +1, it has 4 N at 2.02 to 2.08 Å and 4 H at 2.50 to 2.54 Å, where Li had 4 N at 2.01 to 2.28 Å and 4 H at 2.31 to 2.37 Å.", "By these energies the crystal can't form from H₂ and N₂ at 1000 K and 1 bar (−0.71 eV for H and −1.03 eV for N), so the growth that needs the least of those gases is taken, whether or not it is the best.", "At a charge of −1 the extra electrons spread widely from each of the search's usual starting structures that settled in PBEsol, whose conduction band lies too low. So four distorted starting structures were relaxed again at a k-point where that band lies 0.78 eV higher. None gave a settled structure with those electrons localised in the gap. A DX centre isn't ruled out.", "With the Fermi level less than 2.70 eV above the valence-band top its energy is below zero, so it would form until it had pushed the Fermi level back.", "Only the nearest neighbours are listed, so longer bonds may be left out. HSE06 often makes so wide a gap too narrow, by a few tenths of an eV or, in the widest, by over 2 eV, so levels may lie further from one edge or both than is given, and one just inside the true gap may be missed. The edges' error also passes into the formation energies of charged states, and of those with a shallow or localised carrier."], "on_the_method": {"known_error": "Twenty donors' levels were 0.15 eV from measured ones on average, but the seven deeper than 0.1 eV were 0.4 off and the worst 1.4; formation energies were 0.5 eV off for Schottky and Frenkel pairs, nearly all in halides, and a like calculation of neutral oxygen vacancies was 0.8 eV off."}}, "run_times": {"this_property": ["Our DFT code, r²SCAN single point (48 atoms, 36 k-points): 14 s on 4 vCPUs (Intel Xeon).", "Our DFT code, HSE06 single point with band energies (48 atoms, 18 k-points, bands at 1 k-point): 89 s on 16 vCPUs (Intel Xeon).", "Our DFT code, r²SCAN single point with band energies (48 atoms, 75 k-points, bands at 4 k-points): 7 s on 16 vCPUs (Intel Xeon).", "Our DFT code, r²SCAN DFPT Γ-point phonons, permittivity and Born charges with their ground state (48 atoms, 36 k-points, further k-points of its own for the field's response): 76 s on 16 vCPUs (AMD EPYC).", "pydefect, finite-size charge corrections, 9 runs: 2 s each on 4 vCPUs (Intel Xeon), summing to 18 s.", "Its runs, timed or not, include those on the perfect crystal, and any on an element, but not those behind its hull of competing phases."]}}